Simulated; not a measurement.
{"series": "Guests making the same hops into vacancies of amorphous W₅₀Si₂₀N₃₀, in which only the guest changes", "guest": "Nb", "host": "amorphous W₅₀Si₂₀N₃₀", "what": "One Nb atom on a site of W, hopping into a vacancy of that site's element beside it. A real glass needn't diffuse by vacancies, which can close up, above all when it's warm.", "method": "Plane-wave PAW DFT in our DFT code, in neutral cells at the host's own lattice, with a Gaussian smearing of 0.1 eV and no vibrational terms. r²SCAN relaxed the atoms to about 0.025 eV/Å, and ran climbing-image elastic bands to 0.06, at the one k-point (¼, ¼, ¼) and without the program's default test that a top has only one unstable direction. Its energies are single points with a search for lower electronic states, on a shifted 2×2×2 mesh, with a smooth cutoff centred on 510 eV, and are extrapolated to no smearing. PBEsol and RPBE have the same structures, scaled to the host's volume in that functional, with no relaxation or search of their own, so a very low barrier can come out negative. They start from r²SCAN's state, or for a foreign guest from V to Ni afresh, with a moment on it.", "search": "The learned potential PET-MAD-S 1.6 tried 24 random vacancies, each with up to three of its nearest like atoms. 24 stayed open at both ends of a hop with a barrier, and each took its easiest such hop. r²SCAN ran 12 of them for the host's own atom, and these are among those that it confirmed. So they aren't a fair sample of all its sites, and probably favour that atom over a guest. A guest starts from that atom's band. The potential also relaxed three bowed paths for it, and r²SCAN ran the lowest that went another way, if that was about as low. Other neighbours' hops, and the vacancy's way back round the guest, weren't tried.", "definitions": "The substitution energy is that of exchanging a host atom for the guest, with both elements as reservoirs. It and the binding count from any lower state to which the host relaxed once its atom was put back (host_settled_by_eV). A vacancy's formation energy is against its own element too. The binding is positive where the guest makes the vacancy cheaper to form. The barrier is the path's top over its start. The activation over the host's own atom is the guest's barrier, less that atom's on the same hop and less the binding. An element's reference is its crystal, relaxed in each functional: body-centred cubic Nb; body-centred cubic W. A rate is (kT/h) exp(−barrier/kT), with that prefactor assumed, for a guest that is already at the start. It ignores the hop back, and so is no rate of diffusion. Neighbours lie within 0.45 Å of the sum of the two covalent radii. Charges and volumes are Bader's, and are null where the program warned of unstable basins at or beside the guest, and for Be, whose charges proved erratic. Moments are Hirshfeld's, and in a host that is otherwise no magnet a small one on the cell alone may be an artefact. atoms_near lists those within 3.6 Å of the guest, by their x, y and z from it in Å. band is at the one k-point, and gives each image's distance of the guest from its start in Å, and its energy in eV. Of the other bands, an unfinished one was usually stopped as too high, so its top is no saddle, and one to no well ends under 0.05 eV below its top. band's_warnings are the program's own codes. estimated_change_at_a_relaxed_volume_eV comes from the pressures and the bulk modulus, and isn't included in any value.", "lab_check": "This sort of host hasn't been checked. In metallic glasses, changes between guests in the main method's mean activation over the host's own atom missed those in measured activation energies of diffusion by 105% of their size.", "known_errors": "Sites differ, and one guest's barriers in one host scatter by a median 60% of their mean. A missed path leaves a barrier too high. Twice as many bowed paths from another seed moved 48 barriers by a mean of 0.000 eV (0.0% of their mean size). Going from the one k-point to the mesh moved 1309 barriers of voids and vacancies by a mean of 0.05 eV (5% of their mean size), and a 3×3×3 mesh then moved 16 voids' barriers by a mean of 0.02 eV (1% of their mean size). VASP's r²SCAN, on the same structures, differed from 23 barriers by a mean of 0.005 eV (0.5% of their mean size). The test of a top's order left 13 voids' barriers unchanged, 12 of them in metallic glasses. Three more, in trial cells of nitrides, gave no comparison, as the repeat found a lower start. No larger cell was tried.", "note": "These cells have only 0.4 to 0.9 N beside each Si, against 2.2 to 3.2 in our W–Si–N glasses with more N. So fast a quench may leave too few Si–N bonds, and the effect on these values is untested.", "the_host": {"cells": "3 periodic cells with no surface, chosen from four or five for a low energy and no strong Bragg peak, though so small a cell can be partly ordered or demixed. Learned potentials quenched them from the melt (NEP89, under 1 GPa, at about 8 and 30 K/ps; PET-MAD-S 1.6 at about 200 K/ps), with springs to keep hot anions from pairing. The learned PET-MAD-S 1.6 annealed each briefly and kept whichever of 340 or more local disturbances, swaps of unlike atoms among them, lowered it, and r²SCAN relaxed it to about zero stress. Such a glass can still settle further, and a deposited film can be more porous, less pure or crystalline.", "atoms_in_a_cell": {"N": 33, "Si": 22, "W": 55}, "in_r²SCAN_without_spin": {"density_g_cm3": 13.04, "one_cell's_rough_bulk_modulus_GPa": 250, "states_at_the_Fermi_level_per_eV_and_atom": 0.35, "mean_Bader_charges_e": {"N": -1.6, "Si": 0.22, "W": 0.87}}}, "over_the_hops": {"on_W_sites": {"substitution_energy_eV": {"count": 4, "mean": {"r²SCAN": -1.26, "PBEsol": -1.11, "RPBE": -1.14}, "r²SCAN's_range": [-1.67, -0.75], "r²SCAN's_standard_error": 0.19, "methods'_agreement_beyond_0.05_eV": {"on_each_member's_sign": {"agree": 4, "disagree": 0}, "on_each_pair's_order": {"agree": 6, "disagree": 0}}}, "activation_over_the_host's_own_atom_eV": {"count": 3, "mean": {"r²SCAN": -0.53, "PBEsol": -0.52, "RPBE": -0.48}, "r²SCAN's_range": [-0.96, 0.29], "r²SCAN's_standard_error": 0.41, "methods'_agreement_beyond_0.05_eV": {"on_each_member's_sign": {"agree": 3, "disagree": 0}, "on_each_pair's_order": {"agree": 2, "disagree": 0, "too_close_to_tell": 1}}}}}, "hops": [{"hop": 1, "cell": 1, "between_sites_of": "W", "substitution_energy_eV": {"r²SCAN": -1.37, "PBEsol": -1.23, "RPBE": -1.24}, "activation_over_the_host's_own_atom_eV": {"r²SCAN": -0.96, "PBEsol": -0.98, "RPBE": -0.89}, "barrier_of_the_host's_own_atom_eV": {"r²SCAN": 0.62, "PBEsol": 0.72, "RPBE": 0.6}, "vacancy's_formation_energy_with_no_guest_eV": {"r²SCAN": 0.87, "PBEsol": 1.11, "RPBE": 0.58}, "in_r²SCAN": {"with_no_vacancy": {"distance_from_the_site_Å": 0.0, "neighbours": {"N": {"count": 4, "shortest_Å": 2.13, "mean_Å": 2.23}, "Si": {"count": 3, "shortest_Å": 2.61, "mean_Å": 2.88}, "W": {"count": 6, "shortest_Å": 2.56, "mean_Å": 3.0}}, "charge_e": 1.41, "volume_Å³": 12.9, "moment_μB": 0.0}, "at_the_start": {"neighbours": {"N": {"count": 4, "shortest_Å": 2.12, "mean_Å": 2.24}, "Si": {"count": 2, "shortest_Å": 2.7, "mean_Å": 2.84}, "W": {"count": 6, "shortest_Å": 2.81, "mean_Å": 3.19}}, "charge_e": 1.6, "volume_Å³": 14.2, "moment_μB": 0.0, "atoms_near": "N -1.83 -0.37 -1.00; N 1.00 -1.52 1.22; N -0.11 1.62 -1.58; N 2.32 0.13 -0.45; Si 0.96 -1.48 -2.05; W -2.05 1.76 -0.78; W 1.95 2.15 -0.29; Si 2.53 -1.52 0.36; W -1.39 -2.46 -1.26; N -1.01 1.60 2.53; W -3.05 -0.84 0.58; Si 0.29 0.90 -3.16; N 0.52 3.40 0.16; N 2.22 -2.40 -1.18; N -0.52 -3.45 0.36; W 1.09 1.92 2.75; W 1.34 -0.99 3.14"}, "at_the_top": {"neighbours": {"N": {"count": 5, "shortest_Å": 2.17, "mean_Å": 2.33}, "Si": {"count": 1, "shortest_Å": 3.13, "mean_Å": 3.13}, "W": {"count": 8, "shortest_Å": 2.74, "mean_Å": 3.22}}, "charge_e": 1.69, "volume_Å³": 13.7, "moment_μB": 0.0, "atoms_near": "N 0.08 1.21 -1.79; N -1.72 -0.60 -1.29; N 1.12 -1.71 0.90; N -0.68 1.22 1.94; N 2.47 -0.10 -0.84; W -1.91 1.57 -1.20; W 2.09 1.91 -0.73; Si 2.62 -1.72 -0.02; W -2.94 -1.08 0.22; W 1.38 1.71 2.31; Si 1.15 -1.70 -2.46; W -0.74 3.05 1.03; N 0.72 3.21 -0.30; W -1.19 -2.65 -1.63; W 1.55 -1.19 2.79; Si 0.49 0.63 -3.43"}, "moving_most_across_the_top": "the guest", "at_the_end": {"neighbours": {"N": {"count": 4, "shortest_Å": 2.03, "mean_Å": 2.24}, "W": {"count": 7, "shortest_Å": 2.69, "mean_Å": 3.08}}, "charge_e": 1.59, "volume_Å³": 14.6, "moment_μB": 0.0}, "jump_Å": 1.74, "neighbours_left_behind": 6, "other_atoms_that_moved_over_1_Å": [], "band": [[0.0, 0.0], [0.5, 0.16], [0.8, -0.02], [0.8, -0.19], [0.8, -0.27], [1.0, -0.13], [1.3, -0.21], [1.5, -0.16], [1.7, -0.22]], "band's_warnings": ["neb_end_point"], "moved_with_spin": false, "rise_in_the_cell's_pressure_from_start_to_top_GPa": -0.01, "estimated_change_at_a_relaxed_volume_eV": {"barrier": 0.0}}}, {"hop": 2, "cell": 2, "between_sites_of": "W", "substitution_energy_eV": {"r²SCAN": -0.75, "PBEsol": -0.66, "RPBE": -0.67}, "activation_over_the_host's_own_atom_eV": {"r²SCAN": -0.92, "PBEsol": -0.83, "RPBE": -0.83}, "barrier_of_the_host's_own_atom_eV": {"r²SCAN": 2.16, "PBEsol": 1.92, "RPBE": 2.09}, "vacancy's_formation_energy_with_no_guest_eV": {"r²SCAN": 1.07, "PBEsol": 1.34, "RPBE": 0.92}, "in_r²SCAN": {"with_no_vacancy": {"distance_from_the_site_Å": 0.0, "neighbours": {"N": {"count": 1, "shortest_Å": 2.01, "mean_Å": 2.01}, "Si": {"count": 4, "shortest_Å": 2.6, "mean_Å": 2.71}, "W": {"count": 9, "shortest_Å": 2.75, "mean_Å": 3.07}}, "charge_e": 1.12, "volume_Å³": 13.2, "moment_μB": 0.0}, "at_the_start": {"neighbours": {"N": {"count": 1, "shortest_Å": 2.02, "mean_Å": 2.02}, "Si": {"count": 4, "shortest_Å": 2.62, "mean_Å": 2.75}, "W": {"count": 8, "shortest_Å": 2.75, "mean_Å": 3.07}}, "charge_e": 1.15, "volume_Å³": 14.0, "moment_μB": 0.0}, "at_the_top": {"neighbours": {"N": {"count": 2, "shortest_Å": 2.12, "mean_Å": 2.2}, "Si": {"count": 4, "shortest_Å": 2.65, "mean_Å": 2.87}, "W": {"count": 6, "shortest_Å": 2.64, "mean_Å": 3.08}}, "charge_e": 1.35, "volume_Å³": 14.4, "moment_μB": 0.0, "atoms_near": "N 1.72 -0.38 1.18; N -1.58 0.24 -1.62; W -2.39 1.12 0.10; Si -0.47 -2.50 -0.72; W 1.52 1.71 1.57; Si 2.72 -0.77 -0.21; Si -0.88 1.76 2.11; W -0.19 2.95 -0.20; Si -2.00 -0.25 2.37; W -2.53 -1.82 0.53; N 0.88 -0.50 -3.24; W 1.55 -2.19 -2.21; W -1.07 -1.08 -3.14"}, "moving_most_across_the_top": "the guest", "at_the_end": {"neighbours": {"N": {"count": 3, "shortest_Å": 2.1, "mean_Å": 2.18}, "Si": {"count": 2, "shortest_Å": 2.67, "mean_Å": 2.72}, "W": {"count": 9, "shortest_Å": 2.86, "mean_Å": 3.14}}, "charge_e": 1.5, "volume_Å³": 13.2, "moment_μB": 0.0}, "jump_Å": 2.64, "neighbours_left_behind": 9, "other_atoms_that_moved_over_1_Å": [], "band": [[0.0, 0.0], [0.1, 0.05], [0.4, 0.45], [0.9, 1.4], [1.4, 1.38], [1.8, 1.47], [2.2, 1.28], [2.7, 0.76], [2.6, 0.48]], "moved_with_spin": false, "rise_in_the_cell's_pressure_from_start_to_top_GPa": -1.11, "estimated_change_at_a_relaxed_volume_eV": {"barrier": -0.04}}}, {"hop": 3, "cell": 2, "between_sites_of": "W", "no_binding": "The guest's places with and without the vacancy are 1.9 Å apart, so the difference between two sites would count as binding.", "doubts": ["At the start, the guest lies over 1 Å from its place in the hop of the host's own atom."], "substitution_energy_eV": {"r²SCAN": -1.67, "PBEsol": -1.44, "RPBE": -1.52}, "barrier_of_the_host's_own_atom_eV": {"r²SCAN": 0.49, "PBEsol": 0.6, "RPBE": 0.44}, "in_r²SCAN": {"with_no_vacancy": {"distance_from_the_site_Å": 0.1, "neighbours": {"N": {"count": 4, "shortest_Å": 2.0, "mean_Å": 2.06}, "W": {"count": 9, "shortest_Å": 2.79, "mean_Å": 3.14}}, "charge_e": 1.85, "volume_Å³": 12.0, "moment_μB": 0.0}, "at_the_start": {"neighbours": {"N": {"count": 2, "shortest_Å": 1.95, "mean_Å": 2.08}, "Si": {"count": 2, "shortest_Å": 2.55, "mean_Å": 2.72}, "W": {"count": 6, "shortest_Å": 2.74, "mean_Å": 3.1}}, "charge_e": 1.46, "volume_Å³": 14.5, "moment_μB": 0.0, "atoms_near": "N 0.77 -1.32 -1.21; N -1.78 0.98 -0.86; Si 1.47 2.03 0.46; W -2.47 0.54 1.05; Si 1.41 0.69 2.44; W -0.84 2.77 -0.54; W -0.39 -1.18 2.76; N 2.66 -1.81 0.36; W -0.12 -3.02 -1.21; W 2.78 -1.04 -1.48; Si -1.03 1.45 2.82; W -2.28 -2.38 0.48; N -2.06 -2.21 -1.60"}, "at_the_top": {"neighbours": {"N": {"count": 2, "shortest_Å": 2.03, "mean_Å": 2.13}, "Si": {"count": 2, "shortest_Å": 2.68, "mean_Å": 2.74}, "W": {"count": 7, "shortest_Å": 2.73, "mean_Å": 3.14}}, "charge_e": 1.32, "volume_Å³": 15.5, "moment_μB": 0.0, "atoms_near": "N 0.11 -0.84 -1.85; N 1.91 -1.15 -0.17; Si -0.17 2.59 0.68; W -1.31 -0.54 2.34; W 1.60 -1.20 1.88; Si 1.02 1.32 2.26; W 2.09 -0.50 -2.09; W -0.85 -2.45 -1.79; W -3.02 1.18 0.36; W -2.97 -1.78 -0.12; N -2.76 1.73 -1.52"}, "moving_most_across_the_top": "Si, 2.7 Å from the guest", "at_the_end": {"neighbours": {"N": {"count": 2, "shortest_Å": 2.02, "mean_Å": 2.1}, "Si": {"count": 2, "shortest_Å": 2.81, "mean_Å": 2.88}, "W": {"count": 8, "shortest_Å": 2.76, "mean_Å": 3.06}}, "charge_e": 1.3, "volume_Å³": 14.8, "moment_μB": 0.0}, "jump_Å": 1.25, "neighbours_left_behind": 2, "other_atoms_that_moved_over_1_Å": ["Si 1.6"], "band": [[0.0, 0.0], [0.3, 0.09], [0.5, 0.17], [0.6, 0.28], [0.7, 0.51], [0.9, 0.56], [1.1, 0.57], [1.2, 0.53], [1.2, 0.52], [1.2, 0.46], [1.2, 0.44]], "moved_with_spin": false, "rise_in_the_cell's_pressure_from_start_to_top_GPa": 0.38, "estimated_change_at_a_relaxed_volume_eV": {"barrier": 0.01}}}, {"hop": 4, "cell": 3, "between_sites_of": "W", "substitution_energy_eV": {"r²SCAN": -1.24, "PBEsol": -1.11, "RPBE": -1.11}, "activation_over_the_host's_own_atom_eV": {"r²SCAN": 0.29, "PBEsol": 0.26, "RPBE": 0.29}, "barrier_of_the_host's_own_atom_eV": {"r²SCAN": 1.58, "PBEsol": 1.82, "RPBE": 1.44}, "vacancy's_formation_energy_with_no_guest_eV": {"PBEsol": 1.72, "RPBE": 1.43}, "in_r²SCAN": {"with_no_vacancy": {"distance_from_the_site_Å": 0.2, "neighbours": {"N": {"count": 2, "shortest_Å": 2.05, "mean_Å": 2.16}, "Si": {"count": 3, "shortest_Å": 2.6, "mean_Å": 2.68}, "W": {"count": 9, "shortest_Å": 2.84, "mean_Å": 3.09}}, "charge_e": 1.3, "volume_Å³": 12.9, "moment_μB": 0.0}, "at_the_start": {"neighbours": {"N": {"count": 2, "shortest_Å": 2.08, "mean_Å": 2.16}, "Si": {"count": 3, "shortest_Å": 2.55, "mean_Å": 2.66}, "W": {"count": 8, "shortest_Å": 2.82, "mean_Å": 3.1}}, "charge_e": 1.24, "volume_Å³": 13.4, "moment_μB": 0.0, "atoms_near": "N -0.23 -0.02 -2.07; N 1.48 -1.58 0.57; Si -1.31 0.80 2.03; Si 1.39 2.30 -0.32; Si -2.48 0.90 -0.65; W -0.27 -2.79 0.36; W 2.68 0.16 0.90; W -2.48 -1.25 0.73; W 1.68 0.63 -2.30; W 0.63 -1.02 2.69; W -0.26 -1.91 -2.60; W -1.99 2.87 0.83"}, "at_the_top": {"neighbours": {"Si": {"count": 2, "shortest_Å": 2.49, "mean_Å": 2.59}, "W": {"count": 7, "shortest_Å": 2.63, "mean_Å": 3.0}}, "charge_e": 0.85, "volume_Å³": 16.4, "moment_μB": 0.0, "atoms_near": "Si -2.19 -0.99 0.68; W 2.15 1.46 0.36; W 2.01 -1.69 -0.32; Si 0.51 1.06 -2.41; W -0.17 2.73 -0.17; N 0.46 -1.11 2.67; W -2.76 1.23 -0.37; W -0.06 -2.72 1.41; W 2.28 -0.62 2.09; N 0.79 -3.31 -0.63; N -1.68 2.68 -1.50"}, "moving_most_across_the_top": "the guest", "at_the_end": {"neighbours": {"N": {"count": 1, "shortest_Å": 2.14, "mean_Å": 2.14}, "Si": {"count": 2, "shortest_Å": 2.44, "mean_Å": 2.63}, "W": {"count": 9, "shortest_Å": 2.75, "mean_Å": 2.99}}, "charge_e": 1.07, "volume_Å³": 13.9, "moment_μB": 0.0}, "jump_Å": 3.07, "neighbours_left_behind": 8, "other_atoms_that_moved_over_1_Å": [], "band": [[0.0, 0.0], [0.1, 0.14], [0.3, 0.31], [0.7, 0.5], [1.1, 1.07], [1.6, 1.53], [1.9, 1.71], [2.2, 1.83], [2.6, 1.04], [3.0, 0.33], [3.1, 0.04]], "moved_with_spin": false, "rise_in_the_cell's_pressure_from_start_to_top_GPa": 1.01, "estimated_change_at_a_relaxed_volume_eV": {"barrier": -0.01}}}], "run_times": ["r²SCAN relaxations and elastic bands in our DFT code, for a hop into a vacancy, 4 runs (109 atoms): 31 to 70 s each on one H200.", "searches for lower electronic states, and single points in r²SCAN, PBEsol and RPBE, in our DFT code, 4 runs (109 atoms): 2,200 to 2,543 s each on 16 vCPUs (AMD EPYC).", "a search for paths on the learned potential PET-MAD-S 1.6, 4 runs (109 atoms): 392 to 780 s each on 4 vCPUs (AMD EPYC, Intel Xeon).", "r²SCAN relaxations and elastic bands in our DFT code, for a hop into a vacancy, 4 runs (109 atoms): 33 to 106 s each on one H100.", "searches for lower electronic states, and single points in r²SCAN, PBEsol and RPBE, in our DFT code, 8 runs (109 to 110 atoms): 30 to 106 s each on one H100.", "r²SCAN relaxations in our DFT code, of a guest on the host's site, 4 runs (110 atoms): 114 to 201 s each on 8 vCPUs (AMD EPYC 9755).", "r²SCAN relaxation of an element's crystal in our DFT code, 2 runs (1 atoms): 9 s each on 8 vCPUs (AMD EPYC).", "PBEsol relaxation of an element's crystal in our DFT code, 2 runs (1 atoms): 7 s each on 8 vCPUs (AMD EPYC).", "RPBE relaxation of an element's crystal in our DFT code, 2 runs (1 atoms): 6 to 8 s each on 8 vCPUs (AMD EPYC).", "searches for lower electronic states, and single points in r²SCAN, PBEsol and RPBE, in our DFT code, 3 runs (110 atoms): 29 to 40 s each on one H200."]}